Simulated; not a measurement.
{"formula": "Rb5EuMo4O16", "space_group": "P2/m", "property": "Bader charges", "method": {"name": "r²SCAN, with Bader's analysis of the density", "program": "our DFT code", "known_error": "In our tests on over 100 crystals, our DFT code's and VASP's mean charges of an element differed by 0.01 e in the median, and by about 0.3 e at most, in perchlorates, where our DFT code's match a calculation with all the electrons."}, "notes": ["Sites are numbered by element in the order of the structure's list, and are given only where an element's atoms differ by 0.05 e or more.", "A Bader charge is not an oxidation state: in a salt it's usually smaller, and in an alloy it also counts how the atoms share the space.", "Our own script averages the atoms' charges, and gives any maximum of the density on a bond between two like atoms of a non-metal or metalloid to those atoms.", "The remaining notes are on the crystal's structure and ground state.", "r²SCAN puts Eu's filled 4f levels too high, which narrows the gap of a compound of divalent Eu or closes it, and its volume can be 5% too small. It also binds trivalent Eu too weakly, by about 0.6 eV for each Eu atom beyond its usual error, in our test against measurement.", "Beside the open 4f shell of trivalent Ce, Eu or Yb, the gap in r²SCAN usually opens at the 4f levels, and was 4 to 8 times too narrow in our tests on five oxides.", "r²SCAN can choose the wrong magnetic order, or give one to a crystal that really has none."], "caution": "The crystal's structure or ground state is in some doubt; see the notes after the results.", "structure": {"cell": {"a": 8.059, "b": 6.142, "c": 9.877, "beta": 107.04}, "sites": [["Rb", "1a", 0, 0, 0], ["Rb", "2m", 0.4136, 0, 0.8085], ["Rb", "2n", 0.1441, 0.5, 0.7068], ["Eu", "1h", 0.5, 0.5, 0.5], ["Mo", "2m", 0.1996, 0, 0.4054], ["Mo", "2n", 0.2907, 0.5, 0.1019], ["O", "2m", 0.0279, 0, 0.6588], ["O", "2m", 0.2791, 0, 0.261], ["O", "2n", 0.1025, 0.5, 0.1555], ["O", "2n", 0.4769, 0.5, 0.2614], ["O", "4o", 0.2845, 0.2417, 0.5055], ["O", "4o", 0.295, 0.2711, -0.0034]], "relaxed_in": "r²SCAN", "starting_structure": "a guess, made by putting other elements into another crystal's structure, and relaxing or resizing it with learned potentials"}, "values": {"mean_charges_e": {"Rb": 0.89, "Eu": 2.19, "Mo": 2.69, "O": -1.09}, "charges_of_unlike_sites_e": {"O1": -1.06, "O2": -1.0, "O3": -1.04, "O4": -1.18, "O5": -1.15, "O6": -1.06}, "mean_basin_volumes_Å3": {"Rb": 25.0, "Eu": 16.1, "Mo": 11.0, "O": 17.6}}, "ground_state": {"method": "r²SCAN", "program": "our DFT code", "energy_above_hull_meV_per_atom": 0, "magnetic_order": "ferromagnetic", "kind_of_order_is_decided_in_this_method": false}, "notes_on_the_results": {"notes": ["The remaining notes are on the crystal's structure and ground state.", "Its Eu has a moment of about 6 μB, which marks it as trivalent, or nearly so. The real trivalent ion has no moment in its ground state, since its orbital moment, which is left out here, cancels its spin. r²SCAN also puts its one empty majority-spin 4f level at or just above the Fermi level, which closes any real gap or makes it far too narrow.", "The magnetic order is undecided, since the lowest states are too close to rank with confidence."]}, "run_times": {"this_property": ["Our DFT code, r²SCAN single point with Bader charges (26 atoms, 96 k-points, spin-polarised): 2.1 min on 16 vCPUs (Intel Xeon)."]}}